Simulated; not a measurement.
{"formula": "YCu2F6", "space_group": "C2/m", "property": "relaxed structure and formation energy", "method": {"name": "r²SCAN+U (U = 3 eV on Cu)", "program": "dft", "known_error": "On oxides, oxysalts and halides of mono- and divalent Cu in our tests, each left out of the fit of its elements' energies, it missed measured formation enthalpies by 0.02 eV per atom on average. Its competing phases and elements may have used any of our builds. Put on one zero, their energies agreed within 0.13 meV per atom in nine of ten, but about one magnetic run in fifty ended in another state."}, "notes": ["A learned potential took the relaxation's first steps, and DFT finished it. No distortion of lower symmetry was looked for, except any that an order of spins or orbitals brings, so the crystal may be unstable against one.", "The hull is built from a list of measured and predicted phases of these elements, in the same method. Most of those were relaxed by a learned potential and then loosely by DFT, which in a few left the potential's cell as it was.", "The energies of the metals with a U, and of O₂, F₂ and Cl₂, each have a shift that is fitted to measured formation enthalpies.", "The states at the Fermi level are averaged over about 0.1 eV.", "A label such as F1 counts that element's sites, in the structure's order.", "The formation energy is relative to hcp Y (ferromagnetic in r²SCAN, unlike the real metal; the moments lower that metal by about 40 meV per Y atom), Cu's fitted energy and F₂'s fitted energy.", "Our list of phases has no other structure of this formula, so none was compared.", "r²SCAN+U can choose the wrong magnetic order, or give one to a crystal that really has none."], "caution": "Some of these results are doubtful; see the notes after them.", "values": {"formation_energy_eV_per_atom": -2.813, "energy_above_hull_meV_per_atom": 127, "band_gap_eV": 0.0, "states_at_fermi_level_per_eV_per_atom": 0.42, "unenhanced_sommerfeld_coefficient_mJ_per_K2_per_mol_of_atoms": 0.99, "density_g_per_cm3": 4.49, "volume_Å3_per_atom": 13.56, "magnetic_order": "ferromagnetic", "kind_of_order_is_decided_in_this_method": false, "net_moment_μB_per_formula_unit": 1.0, "dimensions_of_bonding": 3, "is_polar": false, "nearest_neighbours_Å": {"Cu–F": 1.98, "Y–F": 2.2}, "neighbours": {"Y": "8 F (2 at 2.20, 4 at 2.32 and 2 at 2.35 Å) [YF₈ cube]", "Cu": "6 F (5 at 1.98 to 2.20 and 1 at 2.63 Å)", "F1": "2 Cu at 1.98 and 2.20 Å and 1 Y at 2.20 Å", "F2": "3 Cu (2 at 2.06 and 1 at 2.63 Å, the nearest two 146° apart) and 1 Y at 2.35 Å", "F3": "1 Cu at 1.99 Å and 2 Y at 2.32 Å"}, "shortest_distances_of_other_pairs_Å": {"Cu–Cu": 3.17, "Y–Cu": 3.47, "Y–Y": 3.93}, "lowest_mixture_of_other_formulas": [{"formula": "CuF2", "space_group": "P2_1/c", "share_of_atoms": 0.5, "formation_energy_eV_per_atom": -1.878, "structure_is_from": "the Materials Project"}, {"formula": "YF3", "space_group": "Pnma", "share_of_atoms": 0.444, "formation_energy_eV_per_atom": -4.502, "structure_is_from": "the Materials Project"}, {"formula": "Cu", "share_of_atoms": 0.056}], "energy_above_that_mixture_meV_per_atom": 127}, "structure": {"cell": {"a": 10.842, "b": 3.926, "c": 7.121, "beta": 126.38}, "sites": [["Y", "2a", 0, 0, 0], ["Cu", "4i", 0.1795, 0, 0.6287], ["F", "4i", -0.0066, 0, 0.3025], ["F", "4i", 0.2542, 0, 0.3378], ["F", "4i", 0.3711, 0, 0.9536]], "relaxed_in": "r²SCAN+U (U = 3 eV on Cu)", "before_relaxation": {"source": "a calculated one from the Alexandria database", "space_group": "C2/m", "cell": {"a": 11.085, "b": 3.973, "c": 7.234, "beta": 126.79}, "sites": [["Y", "2a", 0, 0, 0], ["Cu", "4i", 0.1811, 0, 0.6372], ["F", "4i", 0.002, 0, 0.3086], ["F", "4i", 0.2579, 0, 0.3252], ["F", "4i", 0.3742, 0, 0.959]]}}, "notes_on_the_results": {"notes": ["Through its 8 F, Y shares edges with 2 Y and 6 Cu, and corners with 2 Cu. Through its 6 F, Cu shares edges with 3 Y and 3 Cu, and corners with 1 Y and 2 Cu (Cu–F–Cu 146°).", "The lowest calculated mixture of competing phases rests on the fitted energy of Cu, with which that metal's compounds are usually off by 0.1 eV for each of its atoms, and seldom by over 0.3. Alloys and other metal-rich compounds of Cu are left out in r²SCAN+U, and one of them might lower the mixture.", "The magnetic order is undecided, since the lowest states are too close to rank with confidence.", "Occupations of the d shells' natural orbitals, out of 1 for each spin, with U = 3 eV on Cu: Cu, majority 1.00 × 3, 0.99 × 2 and minority 1.00 × 3, 0.99, 0.58.", "The electrons with a U may settle in several states, and this is the lowest that a search found in this cell.", "The crystal comes out as a metal with its U, which suits insulators: a U favours moments, and an order of charges or orbitals that would open a gap can be missed."]}, "run_times": {"relaxation_and_ground_state": ["The learned potential PET-MAD, first guess at the structure, which DFT may not use (9 atoms): 13 s on 4 vCPUs (AMD EPYC).", "r²SCAN+U single point, 9 runs (9 atoms): from 5 s (240 k-points, light settings) to 22 s (240 k-points, spin-polarised, light settings) on 4 vCPUs, summing to 1.8 min.", "r²SCAN+U single point, 17 runs (spin-polarised): from 8 s (9 atoms, 288 k-points, light settings) to 2.4 min (36 atoms, 288 k-points) on 16 vCPUs, summing to 8.6 min.", "r²SCAN+U search for the lowest filling of the orbitals, 2 runs (9 atoms, 24 k-points, spin-polarised, light settings): 8 to 47 s each on 4 vCPUs.", "r²SCAN+U relaxation, 3 runs (spin-polarised): from 23 s (9 atoms, 360 k-points, 7 steps) to 1.9 min (36 atoms, 48 k-points, 12 steps) on 16 vCPUs (AMD EPYC), summing to 2.9 min.", "r²SCAN+U single point with band energies, 2 runs (9 atoms, 1,152 k-points, spin-polarised): 18 s (bands at 20 k-points) and 30 s (bands at 477 k-points) on 16 vCPUs (AMD EPYC).", "Together these used 3.5 vCPU-hours."]}}